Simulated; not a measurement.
{"formula": "Na2Ag2PaTe4", "space_group": "C2/m", "property": "magnetic ground state among collinear orders", "method": {"name": "r²SCAN+rVV10", "program": "dft", "known_error": "On compounds of Ce, Yb and the actinides in our tests, it told rightly whether a magnet has a net moment or is an antiferromagnet in 29 of 41, and gave moments to 30 of 43 that have no magnetic order. Its competing phases and elements may have used any of our builds. Put on one zero, their energies agreed within 0.13 meV per atom in nine of ten, but about one magnetic run in fifty ended in another state."}, "notes": ["The moments are spins alone, and a site's is that within a sphere whose radius is about 0.4 of its atom's shortest bond.", "The values with spin–orbit coupling rest on a further run, with no atom moved and the spins started along c. All the others leave it out.", "Few compounds of Pa have been made, so a missing competing phase is likelier than usual.", "A partly filled 5f shell has several states in r²SCAN, and a calculation can end in one that is up to 0.1 eV per atom above the lowest, with another gap and another ranking of the magnetic orders.", "The moments on protactinium are the spins alone, without the orbital moment, which opposes the spin and is usually as large or larger. The real moments on protactinium, and their order, may be quite different, or they may vanish.", "The fillings of the 5f orbitals in these states weren't compared, so some of the difference between them may not be a coupling of the spins.", "With moments on an open 5f shell, the gap in r²SCAN+rVV10 was typically one to two thirds of HSE06's in our tests, both without spin–orbit coupling, which may narrow them.", "With spin–orbit coupling a gap in r²SCAN+rVV10 is usually too narrow, so it needn't be nearer the real one than the gap without."], "caution": "Some of these results are doubtful; see the notes after them.", "values": {"magnetic_order": "antiferromagnetic", "kind_of_order_is_decided_in_this_method": true, "net_moment_μB_per_formula_unit": 0.0, "site_moments_μB": {"Pa": [1.07, -1.07]}, "with_spin_orbit": {"sizes_of_spin_moments_μB": {"Pa": 0.97}}, "without_it_on_the_same_k_points": {"sizes_of_spin_moments_μB": {"Pa": 1.07}}, "list_of_orders": [{"order": "the ground state's order (spins opposed in all of the Pa–Pa pairs at 4.36 Å, half at 8.23 Å and all at 8.25 Å)", "energy_meV_per_magnetic_atom": -54}, {"order": "spins opposed in all of the Pa–Pa pairs at 4.36 Å, half at 8.23 Å and half at 8.25 Å", "energy_meV_per_magnetic_atom": -53}, {"order": "spins opposed in all of the Pa–Pa pairs at 4.36 Å, half at 8.23 Å and none at 8.25 Å", "energy_meV_per_magnetic_atom": -53}, {"order": "spins opposed in none of the Pa–Pa pairs at 4.36 Å, all at 8.23 Å and none at 8.25 Å", "energy_meV_per_magnetic_atom": -0.2}, {"order": "parallel spins", "energy_meV_per_magnetic_atom": 0}]}, "structure": {"cell": {"a": 15.883, "b": 4.419, "c": 8.164, "beta": 115.02}, "sites": [["Na", "4i", 0.1337, 0, 0.5703], ["Ag", "4i", 0.3118, 0, 0.002], ["Pa", "2a", 0, 0, 0], ["Te", "4i", 0.2126, 0, 0.2338], ["Te", "4i", 0.5034, 0, 0.7368]], "relaxed_in": "r²SCAN+rVV10", "starting_structure": "a calculated one from the Alexandria database"}, "ground_state": {"method": "r²SCAN+rVV10", "program": "dft", "energy_above_hull_meV_per_atom": 7}, "notes_on_the_results": {"notes": ["By their coarse meshes of k-points, the list's energies can be several meV off.", "Spins are opposed in all of the Pa–Pa pairs at 4.42 Å. The spins form alternating (1 1 −1) layers, 3.9 Å apart.", "This is the lowest state found from eight collinear starts. The list's distances and energies, per Pa, are from rougher runs with fewer k-points, on the structure relaxed from parallel spins. With the two compared states relaxed and with the full k-points, this state lies 66 meV per Pa below parallel spins. The list leaves out further states, from +4.1 up. In the list, the states at −0.2 and 0 are metals.", "The ground state's band edges weren't searched for again with spin–orbit coupling, so its gap with that may be too wide."]}}